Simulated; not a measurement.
{"formula": "CH2O2", "space_group": "Pna2_1", "property": "effective masses", "method": {"name": "r²SCAN+rVV10 without spin–orbit coupling or phonons, as the bare bands' conductivity masses, averaged over each edge's carriers at 300 K", "program": "The DFT code and BoltzTraP2 26.3.1"}, "notes": ["A carrier's mass is the harmonic mean over directions.", "The distance to the next band is the least at one k-point, among the states within 0.1 eV of the edge.", "Coordinates of k are in the reciprocal axes of the conventional cell.", "The remaining notes are on the crystal's structure and ground state.", "In a crystal of molecules, the gap in r²SCAN+rVV10 was typically 35 to 45% narrower than by G₀W₀ in our tests."], "values": {"electron_mass_mₑ": 3.1, "electron_masses_by_direction_mₑ": {"along c": 2.3, "along b": 3.3, "along a": 4.6}, "electron_density_of_states_mass_mₑ": 3.0, "effective_density_of_conduction_states_at_300_K_per_cm3": 1.3e+20, "conduction_bottom_at": "Γ", "distance_to_the_next_conduction_band_eV": 0.0, "hole_mass_mₑ": 6.8, "hole_masses_by_direction_mₑ": {"along c": 4.6, "along a": 7.9, "along b": 10}, "hole_density_of_states_mass_mₑ": 13, "effective_density_of_valence_states_at_300_K_per_cm3": 1.1e+21, "valence_top_at": "near k = (0, 0.37, 0)", "distance_to_the_next_valence_band_eV": 0.0}, "structure": {"cell": {"a": 10.073, "b": 3.391, "c": 5.298}, "sites": [["C", "4a", 0.1583, 0.2028, 0], ["H", "4a", 0.1046, 0.0887, 0.1639], ["H", "4a", 0.14, 0.4794, 0.6883], ["O", "4a", 0.0829, 0.3769, 0.8346], ["O", "4a", 0.221, 0.6671, 0.4745]], "relaxed_in": "r²SCAN+rVV10", "starting_structure": "a calculated one from the Materials Project"}, "ground_state": {"method": "r²SCAN+rVV10", "program": "dft", "energy_above_hull_meV_per_atom": 119, "magnetic_order": "none"}, "notes_on_the_results": {"on_the_method": {"known_error": "We have no test on crystals of molecules or on bands as narrow as its electrons' and holes', whose masses depend strongly on the functional, and whose real carriers often hop as small polarons."}}, "run_times": {"this_property": ["r²SCAN+rVV10 single point with band energies, 5 runs (20 atoms, 60 k-points): from 8 s (bands at 289 k-points) to 13 s (bands at 60 k-points) on 16 vCPUs, summing to 53 s.", "r²SCAN+rVV10 single point with band energies, 2 runs (20 atoms, 60 k-points): 12 s (bands at 1 k-point) and 17 s (bands at 27 k-points) on 4 vCPUs (Intel Xeon).", "BoltzTraP2, band interpolation and Boltzmann transport (20 atoms, 7 bands, 582 irreducible k-points): 35 s on 4 vCPUs (AMD EPYC).", "Together these used 18 vCPU-minutes."]}}